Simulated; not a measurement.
{"formula": "Mg3HgO4", "space_group": "Cmmm", "property": "lattice thermal conductivity", "of": {"temperature_K": 300}, "method": {"name": "the phonons' Boltzmann equation with three-phonon, four-phonon and isotope scattering, and wave-like tunnelling between branches, on forces from r²SCAN", "program": "The DFT code, phono3py 4.13 and FourPhonon 1.3, with our own scripts for the force constants", "known_error": "In our test of r²SCAN near 300 K on 7 crystals with such strongly damped phonons, it was typically a factor of 1.4 from the measured value, and mostly too low."}, "notes": ["Mg and Hg are ordered here on sites with like surroundings, over which a real sample may mix them at random. The conductivity is the ordered model's. Scattering by disorder is left out, so the disordered alloy's may be several times lower, above all where it mixes unlike masses.", "The conductivity is a mean over directions, for the perfect lattice as it is at 0 K, whether or not that survives to this temperature.", "The force constants were fitted to the forces in 140 randomly displaced supercells, with Born charges found by perturbation theory with r²SCAN.", "The strongest bonds set the cubic forces' share, which says little of a loosely held atom.", "The carriers' medians are weighted by the heat that each mode carries, and that of the free path needn't be the product of the other two. These medians follow whichever modes still carry the heat, so more scattering can raise them.", "Branches are counted from the lowest at each wavevector.", "The phonons' mesh has 1,190 wavevectors, and a listed mode's share of the heat is that of all its equivalent wavevectors together. The modes nearest Γ also stand for the longer waves that the mesh misses, so their shares, and those of the lowest frequencies, depend on the mesh.", "Tunnelling between branches is in the conductivity, and is left out of the shares of the heat and of the medians.", "The grains' walls are taken to scatter every phonon. The values by axis within one grain have the bulk crystal's tunnelling.", "An element's sites are numbered in the order in which the structure lists them.", "Wavevectors q are in the reciprocal axes of the conventional cell. After ≡ comes the shortest equivalent one.", "The values leave out spin–orbit coupling.", "The remaining notes are on the crystal's structure and ground state.", "The gap in r²SCAN is typically 20 to 30% too narrow, by our tests."], "caution": "Some of these results are doubtful; see the notes after them.", "structure": {"cell": {"a": 6.297, "b": 8.805, "c": 3.1}, "sites": [["Mg", "2a", 0, 0, 0], ["Mg", "4f", 0.25, 0.25, 0.5], ["Hg", "2b", 0.5, 0, 0], ["O", "4h", 0.2184, 0, 0.5], ["O", "4i", 0, 0.2371, 0]], "relaxed_in": "r²SCAN", "starting_structure": "a guess, made by putting other elements into a known structure and scaling its cell"}, "values": {"conductivity_W_per_m_K": 3.5, "conductivity_by_axis_W_per_m_K": {"a": 3.0, "b": 2.8, "c": 4.8}, "isotopically_pure_conductivity_W_per_m_K": 3.5, "conductivity_in_100_nm_grains_W_per_m_K": 3.1, "conductivity_by_axis_within_one_100_nm_grain_W_per_m_K": {"a": 2.6, "b": 2.5, "c": 4.2}, "frequency_below_which_heat_is_carried_in_100_nm_grains_cm-1": {"50%": 146, "90%": 378}, "percent_of_heat_by_the_lowest_three_branches_in_100_nm_grains": 44, "lattice_thermal_diffusivity_mm2_per_s": 1.1, "isochoric_heat_capacity_MJ_per_m3_K": 3.16, "heat_carriers": {"median_free_path_nm": 3.5, "median_speed_km_per_s": 2.9, "median_lifetime_ps": 2.0, "percent_of_heat_capacity_that_carries_half_the_heat": 4.5}, "frequency_below_which_heat_is_carried_cm-1": {"50%": 100, "90%": 370}, "percent_of_heat_by_frequency_cm-1": {"0 to 50": 24, "50 to 100": 26, "100 to 150": 7, "150 to 200": 9, "200 to 250": 7, "250 to 300": 6, "300 to 350": 7, "350 to 400": 7, "400 to 450": 3, "over 450": 3}, "percent_of_heat_by_branch": {"1": 11, "2": 20, "3": 20, "4": 6, "5": 7, "6": 4, "7 to 24": 32}, "modes_that_carry_the_most_heat": [{"branch": 3, "at": "q = (1/7, 0, 0)", "equivalent_wavevectors": 2, "frequency_cm-1": 47, "speed_km_per_s": 5.8, "lifetime_ps": 16, "percent_of_heat": 3.0}, {"branch": 3, "at": "q = (0, 0, 1/17)", "equivalent_wavevectors": 2, "frequency_cm-1": 39, "speed_km_per_s": 5.6, "lifetime_ps": 22, "percent_of_heat": 3.0}, {"branch": 2, "at": "q = (1/7, 0, 1/17)", "equivalent_wavevectors": 4, "frequency_cm-1": 35, "speed_km_per_s": 3.1, "lifetime_ps": 34, "percent_of_heat": 2.9}, {"branch": 2, "at": "q = (0, 0, 1/17)", "equivalent_wavevectors": 2, "frequency_cm-1": 23, "speed_km_per_s": 3.6, "lifetime_ps": 30, "percent_of_heat": 1.7}, {"branch": 2, "at": "q = (1/7, 1/5, 1/17)", "equivalent_wavevectors": 8, "frequency_cm-1": 41, "speed_km_per_s": 2.7, "lifetime_ps": 14, "percent_of_heat": 1.6}, {"branch": 3, "at": "q = (1/7, 1/5, 1/17)", "equivalent_wavevectors": 8, "frequency_cm-1": 69, "speed_km_per_s": 4.4, "lifetime_ps": 5.0, "percent_of_heat": 1.6}, {"branch": 3, "at": "q = (1/7, 1/5, 0)", "equivalent_wavevectors": 4, "frequency_cm-1": 64, "speed_km_per_s": 5.1, "lifetime_ps": 6.3, "percent_of_heat": 1.5}, {"branch": 3, "at": "q = (0, 1/5, 1/17)", "equivalent_wavevectors": 4, "frequency_cm-1": 56, "speed_km_per_s": 4.6, "lifetime_ps": 7.6, "percent_of_heat": 1.4}], "heat_capacity_weighted_anharmonic_linewidth_percent_of_frequency": 5.5, "cubic_forces_at_classical_thermal_displacements_percent_of_harmonic": 16, "four_phonon_percent_of_heat_carrying_phonons_scattering": 13, "tunnelling_percent_of_conductivity": 19}, "ground_state": {"method": "r²SCAN", "program": "dft", "energy_above_hull_meV_per_atom": 171, "magnetic_order": "none"}, "notes_on_the_results": {"notes": ["The conductivity would be 16% higher without four-phonon scattering, and 1% lower in the relaxation-time approximation.", "Our own correction for the longest sound waves, which phono3py's mesh samples poorly, gives 8% of the conductivity.", "Tunnelling isn't calculated again for the mean values without four-phonon scattering, with one isotope of each element and in grains, but is held at 0.67 W/(m K).", "By the fitted force constants, the lowest optical mode at Γ is 101 cm⁻¹, moving the atoms mostly along c, with 40% of its kinetic energy on Hg, 33% on O (25% on O2) and 28% on Mg (18% on Mg2); and the lowest mode of the waves that double the cell, at the zone-boundary point q = (1, 0, 0) ≡ (0, 1, 0), is 56 cm⁻¹, moving the atoms mostly along c, with 95% of its kinetic energy on Hg.", "At 300 K its phonons are strongly damped. Heat then also shifts their frequencies, which is left out, and can change the value by a third or more.", "A separate calculation of its harmonic spectrum, by frozen waves, found no imaginary mode at its own wavevectors."]}, "run_times": {"this_property": ["Drawing of randomly displaced supercells: 1 s on 4 vCPUs (AMD EPYC).", "r²SCAN single point, 100 runs: from 10 s (24 atoms, 18 k-points) to 27 s (40 atoms, 12 k-points) on 4 vCPUs (AMD EPYC), summing to 30 min.", "r²SCAN single point, 44 runs: from 8 s (24 atoms, 4×4×4 k-mesh) to 20 s (40 atoms, 18 k-points) on 16 vCPUs, summing to 8.6 min.", "r²SCAN DFPT permittivity and Born charges with their ground state (8 atoms, 180 k-points, further k-points of its own for the field's response): 16 s on 16 vCPUs (AMD EPYC).", "phono3py and FourPhonon, phonon Boltzmann transport with three-phonon scattering and randomly sampled four-phonon processes, after a fit of force constants to given forces (8 atoms, 1,190 three-phonon q-points): 3.5 min on 16 vCPUs (AMD EPYC).", "Together these used 5.3 vCPU-hours."]}}